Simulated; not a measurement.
{"formula": "Ag3AsO4", "space_group": "R3c", "property": "lattice thermal conductivity", "of": {"temperature_K": 300}, "method": {"name": "the phonons' Boltzmann equation with three-phonon, four-phonon and isotope scattering, and wave-like tunnelling between branches, on forces from r²SCAN", "program": "The DFT code, phono3py 4.13 and FourPhonon 1.3, with our own scripts for the force constants", "known_error": "In our tests near 300 K, some in PBEsol, crystals that were too anharmonic for this method or had imaginary modes came out at 0.3 to 4 times the measured value."}, "notes": ["The crystal is taken as perfectly ordered, and any mixing of its elements on one kind of site, as in a solid solution, would usually lower the conductivity, and greatly if their masses differ widely.", "Wavevectors q are in the reciprocal axes of the conventional cell.", "The remaining notes are on the crystal's structure and ground state.", "r²SCAN puts Cu's and Ag's filled d levels too high, so such a compound's gap is typically 0.8 to 1.5 eV too narrow, and can close."], "caution": "Some of these results are doubtful; see the notes after them.", "structure": {"cell": {"a": 8.695, "c": 10.609}, "sites": [["Ag", "18b", 0.0305, 0.2667, 0], ["As", "6a", 0, 0, 0.237], ["O", "6a", 0, 0, 0.396], ["O", "18b", 0.2123, 0.0951, 0.1814]], "relaxed_in": "r²SCAN", "starting_structure": "a calculated one from the Alexandria database"}, "values": {"conductivity_W_per_m_K": null}, "ground_state": {"method": "r²SCAN", "program": "dft", "energy_above_hull_meV_per_atom": 7, "magnetic_order": "none"}, "notes_on_the_results": {"notes": ["The conductivity isn't settled, since at 300 K the calculated widths of its phonons are on average 17.0% of their frequencies, counting none as over 100%, and we trust this perturbation theory only up to 8%. Without four-phonon scattering, whose calculated rates are unsure once they are so high, the mean width would be 9.6%. The fitted force constants give no imaginary phonon.", "The solution itself came to 0.65 W/(m K), as a mean over directions. That and the figures below may be far off, and count as no values. In our tests, crystals that were too anharmonic mostly came out at 0.4 to 0.9 times their measured conductivities, but CuI at 4 times. The force constants were fitted to the forces in 86 randomly displaced supercells, with Born charges found by perturbation theory with r²SCAN.", "By direction, the solution came to 0.63 W/(m K) in the plane of a and b, and 0.69 along c.", "The heat capacity is 2.36 MJ/(m³ K). In displacements as large as classical thermal motion's, the cubic forces are 20% of the harmonic ones. The strongest bonds set that figure, which says little of a loosely held atom. Over all the modes, most of which carry little heat, the phonons' widths are on average 17.0% of their frequencies, and would be 9.6% without four-phonon scattering. Four-phonon collisions make 26% of the scattering of those that carry the heat.", "Half of the heat is carried by phonons below 65 cm⁻¹, and nine tenths below 227, in a spectrum that reaches 811 and whose widest gap runs from 459 to 740. Half is carried by free paths of over 0.58 nm, in modes that hold 7.2% of the heat capacity. Half is carried by phonons that are faster than 1.2 km/s, and half by those that live longer than 0.53 ps. These medians follow whichever modes still carry the heat, so more scattering can raise them.", "By frequency, in steps of 50 cm⁻¹ from zero, the shares of the heat are 46, 17, 14, 9, 5, 0, 2, 2 and 3%, with 2% above 450. By branch, counted from the lowest at each wavevector, the first 6 carry 17, 14, 7, 2, 3 and 2%, and the other 42 together 55%.", "These are the 8 modes with the largest shares of the heat on this mesh of 375 wavevectors, each with its number of equivalent wavevectors, its frequency, speed and lifetime, and their joint share: branch 1 at q = (1/5, 0, 1/5), ×6, 12 cm⁻¹, 1.2 km/s, 13 ps, 3.8%; branch 3 at q = (0, 0, 1/5), ×2, 23 cm⁻¹, 3.2 km/s, 4.7 ps, 3.1%; branch 2 at q = (1/5, 0, 1/5), ×6, 13 cm⁻¹, 1.1 km/s, 10 ps, 2.9%; branch 1 at q = (1/5, 0, 0), ×6, 11 cm⁻¹, 1.3 km/s, 5.0 ps, 2.4%; branch 2 at q = (1/5, 0, 0), ×6, 14 cm⁻¹, 1.6 km/s, 2.8 ps, 1.9%; branch 3 at q = (1/5, 0, 0), ×6, 30 cm⁻¹, 2.0 km/s, 1.6 ps, 1.8%; branch 1 at q = (0, 1/5, 1/5), ×6, 14 cm⁻¹, 1.4 km/s, 3.3 ps, 1.4%; branch 1 at q = (1/5, 1/5, 1/5), ×12, 20 cm⁻¹, 1.1 km/s, 2.9 ps, 1.3%. The modes nearest Γ also stand for the longer waves that the mesh misses, so their shares, and those of the lowest frequencies, depend on the mesh. The four-phonon rates are sampled at random, so the lifetime and share of a mode that is scattered mostly that way can be far off.", "It would be 18% higher without four-phonon scattering, the same with one isotope of each element, and the same by relaxation times, which treat every collision as resisting the flow. Tunnelling between modes gives 67% of it, or 0.44 W/(m K), which is left out of the shares of the heat above. Our own correction for the longest sound waves, which phono3py's mesh samples poorly, gives 3% of the conductivity. In grains of 100 nm, whose walls scatter every phonon, it is 0.65 W/(m K), or 100% as much. That includes 0.44 W/(m K) of tunnelling, which was calculated again with the walls' scattering added to the modes' widths. Of the heat in those grains, tunnelling aside, half is carried below 67 cm⁻¹ and nine tenths below 231, and the lowest three branches carry 37%. With tunnelling, the conductivity within such a grain is 0.63 W/(m K) along a, 0.63 along b and 0.68 along c. Tunnelling isn't calculated again for the mean values without four-phonon scattering and with one isotope of each element, but is held at 0.44 W/(m K).", "By the fitted force constants, the lowest optical mode at Γ is 28 cm⁻¹, with 90% of its kinetic energy on Ag; and the lowest mode of the waves that double the cell, at q = (1/2, 0, 1/2), is 25 cm⁻¹, with 94% of its kinetic energy on Ag. Under 40 cm⁻¹ the fit can be off by tens of cm⁻¹, and can hide a weak instability. A mode can be low because its atoms are heavy, so these shares needn't show which atom is held most loosely.", "At 300 K its phonons are strongly damped. Heat then also shifts their frequencies, which is left out, and can change the value by a third or more.", "A separate calculation of its harmonic spectrum, by frozen waves, found no imaginary mode at its own wavevectors.", "The remaining notes are on the crystal's structure and ground state.", "The crystal lies 7 meV per atom above another structure of this formula, one built by analogy with a form of Ag₃VO₄, in space group C2/c."]}, "run_times": {"this_property": ["Drawing of randomly displaced supercells: 2 s on 4 vCPUs (AMD EPYC).", "r²SCAN single point, 90 runs: from 14 s (48 atoms, 24 k-points) to 1.8 min (80 atoms, 48 k-points) on 16 vCPUs, summing to 58 min.", "r²SCAN DFPT permittivity and Born charges with their ground state (16 atoms, 196 k-points, 500-point k-mesh for the density and further k-points of its own for the field's response): 1.8 min on 16 vCPUs (AMD EPYC).", "phono3py and FourPhonon, phonon Boltzmann transport with three-phonon scattering and randomly sampled four-phonon processes, after a fit of force constants to given forces (16 atoms, 375 three-phonon q-points): 2.9 min on 16 vCPUs (Intel Xeon).", "Together these used 17 vCPU-hours."]}}